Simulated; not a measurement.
{"formula": "GeSbSe", "space_group": "Pnna", "property": "band gap under pressure", "method": {"name": "r²SCAN+rVV10, from cells of slightly less and more volume with the shape and atoms relaxed, at 0 K", "program": "dft", "known_error": "In our tests of r²SCAN on nine mostly stiff crystals without moments, the gap's dE/d ln V was on average 1.0 eV from the measured one and its dE/dP 7 meV per GPa, though a soft crystal's error per GPa can be many times that."}, "notes": ["Its molecules, chains or layers are only weakly bound to one another, so the modulus, and any slope per GPa, is rough.", "The slopes leave out spin–orbit coupling, which can change them.", "The remaining notes are on the crystal's structure and ground state.", "The gap in r²SCAN+rVV10 is typically 20 to 30% too narrow, by our tests."], "values": {"gap_slope_with_pressure_meV_per_GPa": -123, "gap_slope_with_log_volume_eV": 2.46, "least_direct_gap_slope_with_log_volume_eV": 2.65, "hydrostatic_bulk_modulus_GPa": 20.1}, "structure": {"cell": {"a": 5.364, "b": 10.746, "c": 12.353}, "sites": [["Ge", "4c", 0.25, 0, 0.2419], ["Ge", "4d", 0.68, 0.25, 0.25], ["Sb", "8e", 0.0741, 0.5995, 0.8819], ["Se", "8e", 0.075, 0.6464, 0.3803]], "relaxed_in": "r²SCAN+rVV10", "starting_structure": "a guess, made by putting other elements into another crystal's structure, and relaxing or resizing it with learned potentials"}, "ground_state": {"method": "r²SCAN+rVV10", "program": "dft", "energy_above_hull_meV_per_atom": 14, "band_gap_eV": 1.35, "band_gap_with_spin_orbit_eV": 1.33, "magnetic_order": "none"}, "notes_on_the_results": {"notes": ["With 2% less and more volume (steps of 0.02 in ln V), and the shape and atoms relaxed, the pressure changes by +0.44 and −0.36 GPa, which is a bulk modulus of 20.1 GPa. Each 1% of volume changes a by 0.12%, b by 0.08% and c by 0.80%.", "The r²SCAN+rVV10 gap changes by −49 meV when squeezed and by +49 meV when stretched, so dE/d ln V is 2.46 eV and dE/dP is −122.6 meV per GPa.", "The least direct gap changes by −53 meV when squeezed and by +53 meV when stretched, so its dE/d ln V is 2.65 eV and its dE/dP is −131.8 meV per GPa."]}, "run_times": {"this_property": ["r²SCAN+rVV10 relaxation in a fixed cell, 6 runs (24 atoms, 60 k-points): from 26 s (1 step) to 54 s (5 steps) on 16 vCPUs (AMD EPYC), summing to 3.9 min.", "r²SCAN+rVV10 single point with band energies, 3 runs (24 atoms, 16 k-points, bands at 34 k-points): 22 to 26 s each on 16 vCPUs (AMD EPYC), summing to 70 s.", "Together these used 82 vCPU-minutes."]}}